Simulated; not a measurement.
{"formula": "CaPd2O4", "space_group": "I4_1/a", "property": "orbital make-up of the electronic states", "method": {"name": "r²SCAN, with Löwdin's projections of the states", "program": "our DFT code", "known_error": "In our tests on 61 crystals, our DFT code and VASP agreed within 0.05 eV on a centre and 1 point on a share nine times in ten, but another choice of orbitals often changes a share by 10 to 60% of itself, and typically moves a centre by 0.1 eV, or by 0.3 for an early metal's d and 0.7 for a metal's p."}, "notes": ["Our DFT code projects the states on free atoms' orbitals, made orthogonal by Löwdin's method, and our own script averages over energy, so counts and shares are approximate.", "A shell's centre is the mean energy of the middle 80% of its filled states, over all its element's atoms, and its marks are the means around their 10% and 90% points. Its count includes its share of the bonds, so a formally empty shell has one too.", "What a shell has below the lowest energy that is counted, as in the 2s bands of N, O and F, is left out, so its count can be short.", "Energies are from the Fermi level, and states are counted down to −12 eV. A shell may have gaps between its marks, so its centre is a mean and needn't be a level. Weight in a distant band can pull a mark far out, and the centre too.", "Densities of states are of both spins, and are converged to about 5%, except beside narrow peaks and in dips. Those at the Fermi level are averaged over about 0.1 eV, so beside a steep edge they take in its tail.", "The rest of the states lies in shells that aren't named, such as most elements' outer s, or in no orbital, as between the atoms. Most metals' empty p shells aren't projected on, so their neighbours' counts and shares take in part of that weight.", "The empty d shell of Ca is projected on for the shares, and not for the counts.", "The d shell of Ca is wide enough to take in part of the neighbours' states, so its weight at the Fermi level can be too high.", "The remaining notes are on the crystal's structure and ground state.", "Without a U, r²SCAN can turn an insulating oxide or halide with moments into a metal.", "r²SCAN can give a metal moments that are too large, or that the real one lacks, and can choose the wrong order."], "values": {"filled_shells": {"Pd 4d": {"electrons_per_atom": 8.2, "centre_eV": -3.19, "lower_mark_eV": -5.9, "upper_mark_eV": -0.7}, "O 2p": {"electrons_per_atom": 4.9, "centre_eV": -3.08, "lower_mark_eV": -5.8, "upper_mark_eV": -0.7}}, "states_at_the_fermi_level_per_eV_per_atom": 0.52, "mean_states_per_eV_per_atom_in_ranges_from_the_fermi_level": {"−1.5 to 0 eV": 1.0, "−0.3 to 0 eV": 0.52, "0 to 0.3 eV": 0.55, "0 to 1.5 eV": 0.19}, "shares_at_the_fermi_level_percent": {"Pd 4d": 47, "O 2p": 46, "Ca 3d": 1, "the rest": 5}, "states_at_the_fermi_level_per_eV_per_atom_of_its_element": {"Ca 3d": 0.051, "Pd 4d": 0.86, "O 2p": 0.42}}, "structure": {"origin_choice": 2, "cell": {"a": 5.777, "c": 10.182}, "sites": [["Ca", "4a", 0, 0.25, 0.125], ["Pd", "8d", 0, 0, 0.5], ["O", "16f", 0.153, 0.0446, 0.3285]], "relaxed_in": "r²SCAN", "starting_structure": "a calculated one from the Alexandria database"}, "ground_state": {"method": "r²SCAN", "program": "our DFT code", "energy_above_hull_meV_per_atom": 90, "magnetic_order": "ferromagnetic"}, "notes_on_the_results": {"notes": ["Within 1.5 eV of the Fermi level the density of states, per eV and atom and averaged over about 0.1 eV, is highest (1.39) at −1.10 eV. It stays above half of that from −2.73 to −0.28 eV, which reaches beyond those 1.5 eV. Within 1.5 eV of the Fermi level it is lowest (0.000) at +1.35 eV."]}, "run_times": {"this_property": ["Our DFT code, r²SCAN single point with density of states, 4 runs (14 atoms, 13×13×13 k-mesh for the density of states, spin-polarised): from 77 s (7×7×7 k-mesh) to 2.1 min (11×11×11 k-mesh) on 16 vCPUs (Intel Xeon), summing to 6.7 min.", "Of these, the runs added for the analysis of the shells (methods run: r²SCAN) used 54 vCPU-minutes.", "Of these, the runs added for the analysis of the Fermi level (methods run: r²SCAN) used 53 vCPU-minutes.", "A calculation may also rest on runs that weren't added for it."]}}